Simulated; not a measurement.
{"formula": "C12H20N6O8S2Zn", "space_group": "C2/m", "property": "orbital make-up of the electronic states", "method": {"name": "r²SCAN+rVV10, with Löwdin's projections of the states", "program": "our DFT code", "known_error": "In our tests on 61 crystals, our DFT code and VASP agreed within 0.05 eV on a centre and 1 point on a share nine times in ten, but another choice of orbitals often changes a share by 10 to 60% of itself, and typically moves a centre by 0.1 eV, or by 0.3 for an early metal's d and 0.7 for a metal's p."}, "notes": ["Our DFT code projects the states on free atoms' orbitals, made orthogonal by Löwdin's method, and our own script averages over energy, so counts and shares are approximate.", "A shell's centre is the mean energy of the middle 80% of its filled states, over all its element's atoms, and its marks are the means around their 10% and 90% points. Its count includes its share of the bonds, so a formally empty shell has one too.", "What a shell has below the lowest energy that is counted, as in the 2s bands of N, O and F, is left out, so its count can be short.", "In our tests against measurement (in arXiv:1505.05245 and arXiv:2007.11150), r²SCAN put the d states of Zn and Cd 1.6 to 3.2 eV too high.", "Energies are from the valence-band top, and states are counted down to −12 eV, or −17 for Zn 3d. A shell may have gaps between its marks, so its centre is a mean and needn't be a level. Weight in a distant band can pull a mark far out, and the centre too.", "The shares of the highest filled and the lowest empty state are means over any states that are degenerate with them. Those within 0.3 eV can differ, since a flatter band nearby can outweigh that state.", "The rest of the states lies in shells that aren't named, such as most elements' outer s, or in no orbital, as between the atoms. Most metals' empty p shells aren't projected on, so their neighbours' counts and shares take in part of that weight.", "The remaining notes are on the crystal's structure and ground state.", "In a crystal of molecules, the gap in r²SCAN+rVV10 was typically 35 to 45% narrower than by G₀W₀ in our tests."], "values": {"filled_shells": {"Zn 3d": {"electrons_per_atom": 10.0, "centre_eV": -4.33, "lower_mark_eV": -5.8, "upper_mark_eV": -2.2}, "C 2p": {"electrons_per_atom": 2.6, "centre_eV": -5.38, "lower_mark_eV": -9.6, "upper_mark_eV": -2.1}, "O 2p": {"electrons_per_atom": 4.8, "centre_eV": -3.98, "lower_mark_eV": -8.3, "upper_mark_eV": -1.2}, "N 2p": {"electrons_per_atom": 2.8, "centre_eV": -5.41, "lower_mark_eV": -9.1, "upper_mark_eV": -0.5}, "H 1s": {"electrons_per_atom": 0.5, "centre_eV": -6.54, "lower_mark_eV": -9.5, "upper_mark_eV": -4.1}, "S 3p": {"electrons_per_atom": 4.3, "centre_eV": -1.57, "lower_mark_eV": -5.4, "upper_mark_eV": -0.1}}, "shares_within_0.3_eV_of_the_valence_band_top_percent": {"S 3p": 64, "N 2p": 26, "O 2p": 5, "C 2p": 2, "Zn 3d": 1, "H 1s": 1, "the rest": 1}, "shares_within_0.3_eV_of_the_conduction_band_bottom_percent": {"N 2p": 41, "C 2p": 32, "O 2p": 21, "H 1s": 2, "the rest": 3}, "shares_of_the_highest_filled_state_percent": {"S 3p": 60, "N 2p": 27, "O 2p": 9, "C 2p": 2, "the rest": 1}, "shares_of_the_lowest_empty_state_percent": {"N 2p": 38, "C 2p": 36, "O 2p": 19, "H 1s": 2, "S 3p": 1, "the rest": 4}}, "structure": {"cell": {"a": 16.754, "b": 6.519, "c": 10.014, "beta": 112.64}, "sites": [["Zn", "2a", 0, 0, 0], ["C", "4i", 0.1035, 0, 0.4621], ["C", "4i", 0.1839, 0, 0.5931], ["C", "4i", 0.2054, 0, 0.1831], ["C", "4i", 0.247, 0, 0.8475], ["C", "4i", 0.2658, 0, 0.5921], ["C", "4i", 0.328, 0, 0.8452], ["O", "4i", 0.0993, 0, 0.7265], ["O", "4i", 0.4132, 0, 0.7104], ["O", "8j", 0.0329, 0.2356, 0.8837], ["N", "4i", 0.1292, 0, 0.1382], ["N", "4i", 0.1757, 0, 0.7235], ["N", "4i", 0.3371, 0, 0.7165], ["H", "4i", 0.1176, 0, 0.3647], ["H", "4i", 0.2366, 0, 0.9475], ["H", "4i", 0.2781, 0, 0.4934], ["H", "4i", 0.3861, 0, 0.9426], ["H", "8j", 0.0143, 0.3201, 0.1827], ["H", "8j", 0.0638, 0.1787, 0.8268], ["H", "8j", 0.0646, 0.1343, 0.4623], ["S", "4i", 0.3103, 0, 0.2455]], "relaxed_in": "r²SCAN+rVV10", "starting_structure": "a measured one from the Crystallography Open Database"}, "ground_state": {"method": "r²SCAN+rVV10", "program": "our DFT code", "energy_above_hull_meV_per_atom": 333, "magnetic_order": "none"}, "notes_on_the_results": {"notes": ["The remaining notes are on the crystal's structure and ground state.", "Its volume ends 7% smaller than in the measured structure from which it began. The calculation leaves out thermal and zero-point expansion."]}, "run_times": {"this_property": ["Our DFT code, r²SCAN+rVV10 single point with density of states (49 atoms, 48 k-points, 486-point k-mesh for the density of states): 70 s on 16 vCPUs (AMD EPYC)."]}}